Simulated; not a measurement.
{"formula": "Ba2InSbO6", "space_group": "Fm-3m", "property": "large polarons", "method": {"name": "r²SCAN, by Fröhlich's model and Feynman's solution of it, from the band masses, the Born charges and the vibrations at Γ", "program": "dft", "known_error": "In our tests on six simple semiconductors and halides, the electrons' coupling lay within 20% of the value that follows from measurements in five (listed by Devreese, arXiv:cond-mat/0004497) and was half of it in CuCl (whose measured phonon we took from memory), and holes, edges of d or f bands and compounds of Pb, Bi or Po weren't tested."}, "notes": ["Spin–orbit coupling is left out. Where the edge is made of the p, d or f levels of In or Sb, it can change a mass severalfold, and the other values change with the mass.", "Masses are in electron masses, at the polar phonons' energy from each band edge, and α is the Fröhlich coupling. The model leaves out short-range forces, which can trap a carrier whatever its α.", "The remaining notes are on the crystal's structure and ground state.", "The gap of an oxide of Zn, Cd, In or tetravalent Sn in r²SCAN is often half the real one."], "structure": {"cell": {"a": 8.291}, "sites": [["Ba", "8c", 0.25, 0.25, 0.25], ["In", "4a", 0, 0, 0], ["Sb", "4b", 0.5, 0.5, 0.5], ["O", "24e", 0.26, 0, 0]], "relaxed_in": "r²SCAN", "starting_structure": "a calculated one from the Materials Cloud three-dimensional crystals database, as copied in the data set Massive Atomic Diversity"}, "values": {"electron_frohlich_coupling": 1.32, "electron_polaron_binding_meV": 75, "electron_polaron_mass_m_e": 0.27, "hole_frohlich_coupling": 3.87, "hole_polaron_binding_meV": 228, "hole_polaron_mass_m_e": 5.0, "mean_longitudinal_polar_phonon_meV": 56}, "ground_state": {"method": "r²SCAN", "program": "dft", "energy_above_hull_meV_per_atom": 0, "magnetic_order": "none"}, "notes_on_the_results": {"notes": ["ε∞ is 4.26 and ε₀ is 18.2, and 1/ε∞ − 1/ε₀, as a mean over directions, is 0.180. The longitudinal polar modes that screen most lie between 32 and 89 meV.", "Electrons, at Γ: the conductivity mass is 0.21, and α uses ⟨√m⟩² = 0.21. Summed over the polar modes, α is 1.32, and with a mean phonon of 56 meV the length √(ħ/2mω) is 17.9 Å. The polaron is bound by 75.1 meV, and its mass is 0.27.", "Holes, at Γ: the conductivity mass is 1.9, and α uses ⟨√m⟩² = 1.8, over 3 bands. Summed over the polar modes, α is 3.87, and with a mean phonon of 56 meV the length √(ħ/2mω) is 6.2 Å. The polaron is bound by 228 meV, and its mass is 5.0. The bands' mixing, which is left out, would make the polaron heavier. By direction and band, the masses run from about 0.79 to 15 or more, so one mass stands for them only roughly."]}, "run_times": {"this_property": ["r²SCAN DFPT Γ-point phonons, permittivity and Born charges with their ground state (10 atoms, 5×5×5 k-mesh, 6×6×6 k-mesh for the field's response in a reduced basis): 2.7 min on 4 vCPUs (AMD EPYC 9R45).", "r²SCAN single point with band energies (10 atoms, 4×4×4 k-mesh, bands at 49 k-points): 3 s on 4 vCPUs (AMD EPYC).", "Together these used 11 vCPU-minutes."]}}